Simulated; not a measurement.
{"material": "amorphous SiO₂/largely crystalline HfO₂ with an oxide layer of 50% In and 50% Ti", "family": "dipole layers between amorphous silica and largely crystalline hafnia", "design": {"dopant": "In", "codopant": "Ti", "share": 50}, "added_cations_1e14_per_cm2": {"In": 3.63, "Ti": 3.63}, "method": "Learned potentials made this structure. NEP89 quenched the two films, and PET-MAD relaxed them, and then, with every mass set to 25 u, melted the middle of the stack at 5000 K, held it at 3200 K for 4.5 ps, cooled it to 1400 K in 9 ps and then to 100 K, and relaxed it. r²SCAN at 500 eV (PAW, Γ point, dipole correction) then relaxed it for up to 12 steps, towards 0.12 eV/Å. Atoms tagged 0 stayed where the potentials put them, and those tagged 2 moved as one body. The undoped stacks' and crystalline oxides' values were calculated beforehand in the DFT code, with the same PAW files. A threshold shift is the vacuum step of a blank, which is the same stack with a layer of HfO₂, less this stack's.", "check_against_measurements": "This method missed its check: for six elements, differences between mean shifts were 0.32 V off, where 0.25 was allowed and predicting no change gives 0.44. That supports a large change's direction, and not its size. The other quantities are unchecked. No measured shift was compared for In. Measured with Ti alone, in other stacks: about +0.25 V for 1 nm of its oxide (Maeng et al., Applied Physics Letters 96, 082905, 2010).", "limits": "There is no silicon channel, gate metal or fixed charge, and the layer was put at the interface by hand. The potentials have no explicit long-range electrostatics. PET-MAD's energies favour large dipoles more than r²SCAN's do, so it probably exaggerates differences between layers. The slab's free faces can set its gap. The melt's height is fixed by an assumed volume for each oxide, which the added thickness mostly repeats.", "note": "This is one small glass. Its step scatters from glass to glass by 0.6 to 1.2 V, depending on the layer, so only the mean of many is a prediction. A state's shares are as the DFT code divides it among the atoms, and another division would give other shares.", "zero_of_the_shifts": "The blank only adds HfO₂ to HfO₂, which should shift nothing, yet its vacuum step lies 0.26 ± 0.05 V from that of the stack with no layer, for an unknown cause. So the zero of these shifts is unsure by about that much, and those from the blank were mostly more negative than the measured ones. This layer's mean shift is negative from the blank and positive from the stack with no layer, so the calculation doesn't show which way it moves a threshold.", "threshold_shift_of_all_cells_V": {"mean": -0.048, "standard_error": 0.059, "cells": 126, "mean_from_the_stack_with_no_layer": 0.223}, "r2SCAN": {"vacuum_step_hafnia_less_silica_eV": -1.846, "slab_gap_eV": 3.014, "highest_filled_state_shares": {"Si": 0.03, "O": 0.95, "Hf": 0.0, "Ti": 0.0, "In": 0.01}, "lowest_empty_state_shares": {"Si": 0.0, "O": 0.23, "Hf": 0.04, "Ti": 0.68, "In": 0.04}, "threshold_shift_V": -0.175, "largest_force_left_eV_per_angstrom": 0.103, "dopants": {"In": {"effective_coordination_number": 4.02, "oxygen_bond_angstrom": 2.077, "share_of_its_oxygens_on_Si": 0.59, "share_of_its_oxygens_on_Hf": 0.59}, "Ti": {"effective_coordination_number": 4.21, "oxygen_bond_angstrom": 1.842, "share_of_its_oxygens_on_Si": 0.12, "share_of_its_oxygens_on_Hf": 0.75}}, "Si_O_Si_bridges": 40, "oxygens_on_one_Si": 16, "O_O_bonds": 0}, "structure_from_the_learned_potentials": {"cell_angstrom": [10.5, 10.5, 29.0], "elements": "Si O O Si O O Si O O O O O O O O O O O Si Si O Si O O O O Si Si O O Si O O Si Si O Si O Si Si O O O O Si Si O O O O O O O Si Si O O O Si Si Si O O Si O O O Si O O O Si O Hf Hf O Hf O O O Hf O O Hf O O O O O O Hf Hf Hf O O O O Hf O Hf Hf O O Hf Hf O O Hf O Hf Hf O Hf O Hf O Hf O O O O O Hf O O Hf O O O Hf O O O O O O O O O O O Hf O Hf O O Ti O O O In O Ti In O Ti O O Ti O O O In In O O", "tags": "1101100101110010011011110110010001000101000001111001001000110110100010101112221221122122211212112222111212211222211211112211221211212112212211121111111111111111111111", "positions_angstrom": [[4.452, 9.713, 11.528], [3.44, 6.772, 9.761], [6.627, 9.704, 5.43], [8.621, 0.039, 11.001], [6.7, 7.307, 18.441], [6.718, 4.893, 7.624], [4.509, 2.993, 8.337], [5.884, 2.929, 9.2], [7.6, 8.615, 7.721], [10.462, 2.787, 14.668], [5.301, 5.756, 11.29], [7.385, 9.925, 10.109], [5.556, 5.339, 5.286], [1.045, 4.351, 5.947], [4.353, 9.901, 9.922], [8.348, 3.036, 8.287], [1.243, 9.675, 5.561], [7.498, 4.814, 10.131], [1.329, 5.386, 11.853], [0.204, 8.68, 6.337], [4.263, 8.143, 11.871], [7.087, 8.382, 17.318], [3.184, 0.053, 12.128], [4.107, 9.329, 17.794], [4.457, 6.346, 7.406], [8.194, 1.289, 12.029], [3.959, 6.664, 11.284], [7.862, 9.688, 6.506], [9.864, 2.401, 6.25], [1.346, 4.788, 10.339], [4.021, 10.445, 8.446], [7.293, 3.114, 5.838], [2.915, 6.08, 5.313], [0.962, 3.242, 9.929], [3.371, 5.82, 8.469], [4.822, 3.277, 6.757], [7.117, 3.914, 8.867], [9.864, 0.057, 9.95], [1.555, 5.878, 6.203], [6.8, 6.108, 10.792], [3.652, 4.265, 8.886], [3.831, 10.454, 5.326], [1.917, 5.953, 7.784], [3.85, 1.557, 8.536], [6.113, 4.17, 6.285], [2.192, 1.343, 12.065], [6.634, 7.359, 9.776], [0.218, 6.427, 12.285], [3.405, 4.658, 15.688], [1.891, 1.73, 6.179], [5.171, 9.845, 7.465], [2.079, 2.224, 10.697], [8.015, 0.734, 6.995], [0.844, 2.901, 6.683], [4.231, 8.647, 16.378], [9.223, 9.119, 5.828], [2.683, 10.059, 7.611], [0.941, 3.118, 8.297], [10.472, 9.05, 9.527], [7.666, 8.503, 9.32], [2.395, 0.167, 6.124], [2.832, 5.954, 12.209], [0.217, 9.6, 17.528], [8.362, 2.306, 6.816], [1.072, 8.726, 10.645], [4.749, 7.971, 5.407], [0.517, 7.113, 5.945], [4.431, 6.442, 5.792], [9.174, 8.054, 9.742], [0.293, 8.938, 7.944], [10.023, 2.956, 10.579], [5.069, 9.499, 5.865], [10.09, 0.353, 20.087], [5.774, 2.001, 19.626], [8.935, 3.584, 18.402], [3.608, 9.088, 21.894], [4.726, 7.339, 22.183], [6.09, 0.336, 23.656], [2.009, 7.703, 19.467], [3.607, 5.593, 21.895], [4.723, 0.338, 22.18], [7.122, 9.969, 17.606], [9.952, 5.395, 17.826], [7.389, 9.082, 23.284], [3.608, 2.09, 21.893], [4.667, 7.314, 20.104], [8.858, 5.585, 21.895], [6.135, 2.082, 21.697], [8.533, 0.332, 23.706], [5.904, 0.816, 15.025], [9.833, 6.603, 16.082], [2.14, 9.086, 23.288], [3.683, 3.403, 17.55], [3.284, 3.84, 23.707], [5.132, 4.993, 17.716], [7.62, 4.677, 19.303], [8.533, 3.831, 23.705], [4.723, 3.841, 22.181], [8.538, 7.334, 23.712], [7.386, 2.081, 23.281], [1.892, 3.602, 14.626], [7.574, 1.932, 18.826], [2.058, 10.412, 19.571], [2.138, 2.088, 23.283], [7.309, 10.371, 13.608], [0.842, 3.839, 23.657], [8.86, 9.082, 21.894], [0.44, 9.115, 19.462], [8.66, 5.842, 14.725], [9.977, 7.334, 22.186], [9.973, 3.833, 22.182], [0.889, 9.077, 21.704], [7.388, 5.583, 23.284], [10.45, 3.806, 19.921], [3.623, 9.022, 19.651], [3.29, 7.341, 23.714], [1.051, 1.764, 19.553], [0.026, 2.112, 17.776], [3.25, 9.53, 15.387], [4.802, 0.303, 20.072], [6.136, 9.08, 21.7], [6.096, 7.334, 23.657], [5.974, 5.738, 19.476], [4.996, 3.824, 20.005], [6.092, 3.837, 23.655], [2.138, 5.589, 23.287], [2.917, 2.198, 13.347], [0.885, 2.082, 21.699], [5.876, 5.916, 14.071], [7.028, 1.264, 16.771], [6.136, 5.584, 21.699], [0.814, 0.462, 15.407], [0.886, 5.582, 21.701], [2.765, 2.526, 19.0], [8.366, 2.826, 16.571], [3.284, 0.34, 23.705], [8.857, 2.081, 21.891], [8.492, 0.653, 15.272], [0.846, 7.333, 23.662], [0.842, 0.338, 23.656], [5.272, 2.11, 17.558], [0.753, 5.808, 19.48], [2.272, 5.078, 18.176], [9.974, 0.333, 22.182], [8.471, 7.866, 16.691], [3.632, 7.154, 16.202], [1.066, 9.294, 15.959], [7.75, 6.537, 12.011], [5.719, 10.258, 12.379], [2.835, 2.293, 16.021], [9.954, 2.466, 12.522], [0.176, 8.301, 14.677], [2.212, 5.974, 16.589], [5.286, 5.843, 15.914], [7.329, 8.523, 14.116], [7.433, 6.748, 13.754], [0.95, 5.243, 15.451], [10.037, 7.313, 20.003], [9.974, 1.623, 15.97], [1.132, 4.054, 12.808], [1.141, 7.399, 16.869], [0.748, 0.845, 12.555], [3.852, 0.94, 14.752], [0.161, 8.43, 12.497], [5.813, 8.228, 16.185], [8.887, 9.516, 12.282]]}, "structure_after_r2SCAN": {"cell_angstrom": [10.5, 10.5, 29.0], "elements": "Si O O Si O O Si O O O O O O O O O O O Si Si O Si O O O O Si Si O O Si O O Si Si O Si O Si Si O O O O Si Si O O O O O O O Si Si O O O Si Si Si O O Si O O O Si O O O Si O Hf Hf O Hf O O O Hf O O Hf O O O O O O Hf Hf Hf O O O O Hf O Hf Hf O O Hf Hf O O Hf O Hf Hf O Hf O Hf O Hf O O O O O Hf O O Hf O O O Hf O O O O O O O O O O O Hf O Hf O O Ti O O O In O Ti In O Ti O O Ti O O O In In O O", "tags": "1101100101110010011011110110010001000101000001111001001000110110100010101112221221122122211212112222111212211222211211112211221211212112212211121111111111111111111111", "positions_angstrom": [[4.252, 9.65, 11.5], [3.396, 6.756, 9.77], [6.627, 9.704, 5.43], [8.468, -0.009, 10.971], [6.184, 7.153, 18.382], [6.718, 4.893, 7.624], [4.509, 2.993, 8.337], [5.883, 2.931, 9.197], [7.6, 8.615, 7.721], [10.062, 2.666, 14.562], [5.244, 5.72, 11.285], [7.253, 9.857, 10.08], [5.556, 5.339, 5.286], [1.045, 4.351, 5.947], [4.249, 9.827, 9.9], [8.348, 3.036, 8.287], [1.243, 9.675, 5.561], [7.472, 4.798, 10.152], [1.272, 5.307, 11.851], [0.204, 8.68, 6.337], [4.147, 8.083, 11.898], [6.61, 8.15, 17.201], [2.942, -0.066, 12.058], [3.452, 8.796, 17.627], [4.457, 6.346, 7.406], [8.001, 1.247, 11.948], [3.883, 6.605, 11.295], [7.862, 9.688, 6.506], [9.864, 2.401, 6.25], [1.313, 4.731, 10.337], [4.021, 10.445, 8.446], [7.293, 3.114, 5.838], [2.915, 6.08, 5.313], [0.893, 3.205, 9.917], [3.371, 5.82, 8.469], [4.822, 3.277, 6.757], [7.117, 3.914, 8.867], [9.73, 0.015, 9.939], [1.555, 5.878, 6.203], [6.734, 6.086, 10.776], [3.652, 4.265, 8.886], [3.831, 10.454, 5.326], [1.917, 5.953, 7.784], [3.85, 1.557, 8.536], [6.113, 4.17, 6.285], [1.996, 1.253, 12.033], [6.56, 7.296, 9.717], [0.148, 6.344, 12.252], [3.069, 4.366, 15.613], [1.891, 1.73, 6.179], [5.171, 9.845, 7.465], [1.96, 2.149, 10.674], [8.015, 0.734, 6.995], [0.844, 2.901, 6.683], [3.773, 8.353, 16.14], [9.223, 9.119, 5.828], [2.683, 10.059, 7.611], [0.941, 3.118, 8.297], [10.39, 9.031, 9.511], [7.591, 8.453, 9.302], [2.395, 0.167, 6.124], [2.774, 5.863, 12.21], [-0.348, 9.232, 17.403], [8.362, 2.306, 6.816], [0.956, 8.698, 10.657], [4.749, 7.971, 5.407], [0.517, 7.113, 5.945], [4.431, 6.442, 5.792], [9.103, 8.018, 9.738], [0.293, 8.938, 7.944], [9.922, 2.955, 10.51], [5.069, 9.499, 5.865], [9.528, 0.064, 19.96], [5.298, 1.695, 19.51], [8.452, 3.413, 18.295], [3.033, 8.794, 21.769], [4.151, 7.046, 22.058], [5.516, 0.043, 23.53], [1.446, 7.404, 19.413], [3.032, 5.299, 21.77], [4.148, 0.044, 22.056], [6.719, 9.736, 17.491], [9.546, 5.194, 17.739], [6.814, 8.788, 23.159], [3.033, 1.796, 21.768], [4.099, 7.021, 19.989], [8.284, 5.292, 21.77], [5.56, 1.788, 21.572], [7.958, 0.038, 23.581], [5.571, 0.678, 14.963], [9.524, 6.462, 16.038], [1.566, 8.793, 23.163], [3.238, 3.179, 17.579], [2.709, 3.546, 23.582], [4.676, 4.827, 17.586], [7.136, 4.512, 19.171], [7.958, 3.537, 23.58], [4.148, 3.547, 22.056], [7.963, 7.04, 23.587], [6.811, 1.788, 23.156], [1.545, 3.364, 14.603], [7.115, 1.735, 18.741], [1.498, 10.118, 19.412], [1.563, 1.795, 23.158], [7.054, 10.273, 13.532], [0.267, 3.545, 23.532], [8.285, 8.788, 21.769], [-0.132, 8.83, 19.363], [8.586, 5.713, 14.528], [9.402, 7.04, 22.061], [9.398, 3.54, 22.057], [0.314, 8.783, 21.579], [6.813, 5.289, 23.159], [9.915, 3.518, 19.822], [3.073, 8.742, 19.517], [2.715, 7.047, 23.589], [0.501, 1.493, 19.444], [-0.482, 1.884, 17.677], [2.853, 9.368, 15.238], [4.26, 0.003, 19.925], [5.562, 8.786, 21.575], [5.521, 7.04, 23.532], [5.471, 5.536, 19.339], [4.47, 3.516, 19.806], [5.517, 3.543, 23.53], [1.563, 5.295, 23.162], [2.698, 2.061, 13.352], [0.31, 1.788, 21.574], [5.81, 5.636, 14.014], [6.634, 1.065, 16.702], [5.561, 5.29, 21.574], [0.414, 0.327, 15.414], [0.311, 5.289, 21.576], [2.209, 2.268, 18.938], [7.895, 2.686, 16.462], [2.709, 0.046, 23.58], [8.282, 1.787, 21.766], [8.127, 0.474, 15.238], [0.272, 7.039, 23.537], [0.267, 0.045, 23.531], [4.815, 1.844, 17.47], [0.301, 5.568, 19.395], [1.871, 4.87, 18.112], [9.399, 0.039, 22.057], [7.933, 7.503, 16.54], [3.251, 6.878, 15.72], [0.658, 9.133, 15.901], [7.653, 6.586, 11.994], [5.503, 10.257, 12.311], [2.393, 2.051, 16.053], [9.72, 2.43, 12.423], [-0.219, 8.17, 14.632], [1.902, 5.757, 16.492], [4.894, 5.538, 15.713], [7.016, 8.442, 14.052], [7.26, 6.655, 13.741], [0.611, 5.01, 15.464], [9.491, 7.019, 19.89], [9.553, 1.493, 15.864], [1.006, 3.982, 12.792], [0.891, 7.216, 16.739], [0.531, 0.82, 12.509], [3.527, 0.79, 14.792], [-0.089, 8.315, 12.419], [5.372, 8.037, 16.053], [8.687, 9.468, 12.269]]}, "run_times": ["melt and quench of 2 cells with the learned potential PET-MAD, 64 runs (166 atoms): 2,006 to 6,057 s each on 4 vCPUs (AMD EPYC, Intel Xeon).", "r²SCAN relaxation, 127 runs (166 atoms): 87 to 971 s each on 16 vCPUs (AMD EPYC, Intel Xeon).", "HSE06 single point, 4 runs (166 atoms): 554 to 1,938 s each on 16 vCPUs (AMD EPYC, Intel Xeon)."]}